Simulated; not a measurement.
{"formula": "AgAu5", "space_group": "Amm2", "property": "relaxed structure and formation energy", "method": {"name": "r²SCAN", "program": "dft", "known_error": "On alloys and other crystals with few anions or none in our tests, it missed measured formation enthalpies by 0.05 eV per atom and volumes by 1.5% on average. Its competing phases and elements may have used any of our builds. Put on one zero, their energies agreed within 0.13 meV per atom in nine of ten, but about one magnetic run in fifty ended in another state."}, "notes": ["A learned potential took the relaxation's first steps, and DFT finished it. No distortion of lower symmetry was looked for, except any that an order of spins or orbitals brings, so the crystal may be unstable against one.", "The values with spin–orbit coupling rest on a further run, with no atom moved. All the others leave it out.", "The hull is built from a list of measured and predicted phases of these elements, in the same method. Most of those were relaxed by a learned potential and then loosely by DFT, which in a few left the potential's cell as it was.", "In our tests the cohesive energies of 22 transition metals missed by 0.4 eV per atom on average, and a compound carries its elements' errors in proportion.", "The states at the Fermi level are averaged over about 0.1 eV.", "A label such as Au1 counts that element's sites, in the structure's order.", "The formation energy is relative to fcc Ag and fcc Au."], "values": {"formation_energy_eV_per_atom": -0.027, "energy_above_hull_meV_per_atom": 14, "cohesive_energy_eV_per_atom": 3.36, "band_gap_eV": 0.0, "states_at_fermi_level_per_eV_per_atom": 0.26, "unenhanced_sommerfeld_coefficient_mJ_per_K2_per_mol_of_atoms": 0.6, "density_g_per_cm3": 17.27, "volume_Å3_per_atom": 17.51, "magnetic_order": "none", "formation_energy_with_spin_orbit_eV_per_atom": -0.025, "band_gap_with_spin_orbit_eV": 0.0, "states_at_fermi_level_with_spin_orbit_per_eV_per_atom": 0.27, "dimensions_of_bonding": 3, "is_polar": true, "nearest_neighbours_Å": {"Ag–Ag": 2.88, "Au–Au": 2.88}, "neighbours": {"Ag": "2 Ag at 2.88 Å and 10 Au (4 at 2.89 and 6 at 2.94 Å) [anticuboctahedron]", "Au1": "10 Au at 2.88 to 2.94 Å and 2 Ag at 2.89 Å [anticuboctahedron]", "Au2": "10 Au at 2.88 to 2.95 Å and 2 Ag at 2.89 Å [anticuboctahedron]", "Au3": "10 Au at 2.88 to 2.94 Å and 2 Ag at 2.94 Å [anticuboctahedron]", "Au4": "8 Au at 2.88 to 2.93 Å and 4 Ag at 2.94 Å [anticuboctahedron]", "Au5": "12 Au at 2.88 to 2.95 Å [anticuboctahedron]"}, "lowest_mixture_of_other_formulas": [{"formula": "AgAu8", "space_group": "I4/mmm", "share_of_atoms": 0.6, "formation_energy_eV_per_atom": -0.028, "structure_is_from": "Alexandria"}, {"formula": "AgAu3", "space_group": "Pm-3m", "share_of_atoms": 0.4, "formation_energy_eV_per_atom": -0.06, "structure_is_from": "the Materials Project"}], "energy_above_that_mixture_meV_per_atom": 14}, "structure": {"cell": {"a": 4.835, "b": 2.878, "c": 15.096}, "sites": [["Ag", "2a", 0, 0, 0], ["Au", "2a", 0, 0, 0.3341], ["Au", "2a", 0, 0, 0.6658], ["Au", "2b", 0.5, 0, 0.1103], ["Au", "2b", 0.5, 0, 0.4444], ["Au", "2b", 0.5, 0, 0.7777]], "relaxed_in": "r²SCAN", "before_relaxation": {"source": "a calculated one from the Alexandria database", "space_group": "Amm2", "cell": {"a": 4.859, "b": 2.936, "c": 15.131}, "sites": [["Ag", "2a", 0, 0, 0], ["Au", "2a", 0, 0, 0.3336], ["Au", "2a", 0, 0, 0.6661], ["Au", "2b", 0.5, 0, 0.1133], ["Au", "2b", 0.5, 0, 0.4473], ["Au", "2b", 0.5, 0, 0.7808]]}}, "notes_on_the_results": {"notes": ["Another structure of this formula, one from Alexandria in space group Cm, lies 3 meV per atom above the crystal, which counts as a tie, and has nearly the same volume.", "No lower state came from starting with parallel spins."]}, "run_times": {"relaxation_and_ground_state": ["The learned potential PET-MAD, first guess at the structure, which DFT may not use (6 atoms): 11 s on 4 vCPUs (AMD EPYC).", "r²SCAN single point, 5 runs (6 atoms): from 17 s (336 k-points, light settings) to 41 s (800 k-points) on 4 vCPUs (Intel Xeon), summing to 2.2 min.", "r²SCAN relaxation (6 atoms, 360 k-points, 6 steps): 47 s on 4 vCPUs (Intel Xeon).", "r²SCAN single point with band energies (6 atoms, 450 k-points, bands at 373 k-points): 15 s on 16 vCPUs (Intel Xeon).", "r²SCAN single point with density of states (6 atoms, 200 k-points, 1,600-point k-mesh for the density of states): 55 s on 4 vCPUs (Intel Xeon).", "r²SCAN+SOC single point with density of states (6 atoms, 200 k-points, 1,600-point k-mesh for the density of states): 44 s on 16 vCPUs (Intel Xeon).", "Together these used 32 vCPU-minutes."]}}